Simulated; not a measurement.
{"formula": "CaTiOsO6", "space_group": "C2", "property": "refractive index and optical absorption", "method": {"name": "r²SCAN by independent particles, moved to HSE06's gap, without excitons, local fields, phonons or spin–orbit coupling", "program": "dft", "known_error": "We have no test on magnets, and in our tests on 54 other crystals with direct gaps over 1.2 eV, it missed the refractive index measured below the gap by 3% on average."}, "notes": ["Spin–orbit coupling, which is left out, may change the gap and this spectrum.", "The onsets share the error of HSE06's gap. In our one test on a magnet of a 4d or 5d metal HSE06's gap was about 2 eV wider than the measured one, and in 44 magnetic insulators of 3d metals it missed by 0.7 eV on average.", "The remaining notes are on the crystal's structure and ground state.", "The magnetic orders were compared without spin–orbit coupling, which is strong on Os, and can change which is lowest.", "r²SCAN can choose the wrong magnetic order, or give one to a crystal that really has none."], "caution": "Some of these results are doubtful; see the notes after them.", "structure": {"cell": {"a": 11.178, "b": 8.794, "c": 5.172, "beta": 116.77}, "sites": [["Ca", "2a", 0, 0, 0], ["Ca", "2b", 0, 0.4749, 0.5], ["Ti", "4c", 0.2384, 0.815, 0.7552], ["Os", "4c", 0.2431, 0.6545, 0.2538], ["O", "4c", 0.1366, 0.6651, 0.8242], ["O", "4c", 0.1403, 0.8022, 0.3181], ["O", "4c", 0.1455, 0.4859, 0.275], ["O", "4c", 0.1461, 0.9892, 0.7821], ["O", "4c", 0.1466, 0.2912, 0.8278], ["O", "4c", 0.1499, 0.1706, 0.3363]], "relaxed_in": "r²SCAN", "starting_structure": "a calculated one, made by putting other elements into a structure from the Materials Project or the Crystallography Open Database and relaxing it with the learned potential PET-OMat"}, "values": {"refractive_index_at_long_wavelengths": 2.56, "electronic_permittivity": 6.54, "refractive_index_at_589_nm": 2.26, "refractive_index_at_589_nm_by_polarisation": {"at 43° from a": 1.98, "along b": 2.05, "at 16° from c": 2.68}, "birefringence_at_long_wavelengths": 0.55, "birefringence_at_589_nm": 0.703, "abbe_number": null, "onset_of_direct_absorption_at_1_per_μm_eV": 1.51, "onset_above_band_gap_eV": 0.03, "onset_of_direct_absorption_at_10_per_μm_eV": 1.51, "direct_absorption_at_589_nm_per_μm": 0.7, "efficiency_of_an_ideal_solar_cell_0.5_μm_thick_by_direct_absorption_percent": 28.8}, "ground_state": {"method": "r²SCAN", "program": "dft", "energy_above_hull_meV_per_atom": 42, "magnetic_order": "antiferromagnetic"}, "notes_on_the_results": {"notes": ["Every transition is moved up by 1.13 eV, which makes the least direct gap 1.51 eV, as in HSE06. The band gap in HSE06 is 1.48 eV, and without phonons nothing is absorbed between the two.", "The transition across r²SCAN's least direct gap is weak: its Kane energy 2|p|²/m is 0.03 eV, as a mean over polarisations. That is summed over the 2 transitions within about 0.03 eV of the lowest. No transition at that point up to 3.0 eV higher has a mean Kane energy of 1 eV. But absorption is strong just above that gap, so the transition across the least direct gap doesn't describe the edge.", "Up to 9 eV, the mean ε₂, smoothed by 0.1 eV, has peaks of 9.2 at 1.6 eV, 2.7 at 2.4 eV, 6.9 at 4.4 eV and 4.4 at 6.2 eV.", "Light of 589 nm lies above the direct gap, so the index there is the real part of a complex one, which we haven't tested and which can change fast with the wavelength. The mean index rises by 0.0978 from 656 to 486 nm, for an Abbe number of 13.1, which doesn't count, since the crystal absorbs at or near those wavelengths.", "Sunlight (AM1.5G) offers 29.8 mA/cm² above the band gap of 1.48 eV, of which a film 500 nm thick on a mirror, with no reflection at its front, absorbs 26.6. With only the radiative loss of a perfect absorber with that gap, a film's efficiency would be 28.8%. That is as uncertain as the absorption near the edge.", "The shift exceeds the gap that it corrects, so the strength of the absorption near the edge is uncertain. Where that absorption is strong, the index is uncertain too, even at long wavelengths. In a magnet one shift for all transitions is crude, and those within an ion's own shell, which colour many such crystals, are missing. If p, d or f levels of Os form a band edge, spin–orbit coupling mixes them, which can brighten a weak or forbidden transition, though not one that parity forbids.", "HSE06 can hold up moments and open a false gap in a compound of a 4d or 5d metal that is really a metal, as many ruthenates and molybdates are.", "The remaining notes are on the crystal's structure and ground state.", "The crystal's relaxation began in space group P312 with 9 atoms in the primitive cell, and didn't keep that symmetry.", "Against the structure on which the magnetic orders were first compared, the lowest one's relaxation strains the crystal by up to 1.4% and shifts atoms by up to 0.15 Å.", "The ground state's band edges weren't searched for again with spin–orbit coupling, so its gap with that may be too wide.", "Without a U, the gap in r²SCAN of a compound with moments on an open d shell can be several times too narrow."]}, "run_times": {"this_property": ["HSE06 single point with band energies (36 atoms, 18 k-points, bands at 5 k-points, spin-polarised): 4.2 min on 16 vCPUs (Intel Xeon).", "r²SCAN single point with independent-particle optics (36 atoms, 384 k-points, 309 bands, k·p interpolation between the k-points, spin-polarised): 17 min on 16 vCPUs (Intel Xeon).", "r²SCAN single point with independent-particle optics (36 atoms, 384 k-points, 1 k-point for the optics, 101 empty bands, spin-polarised): 24 min on 16 vCPUs (Intel Xeon).", "Together these used 12 vCPU-hours."]}}